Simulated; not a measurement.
{"formula": "YSc2HfAs4", "space_group": "P2/m", "property": "plasma frequency and Fermi velocity", "method": {"name": "r²SCAN", "program": "The DFT code and BoltzTraP2 26.3.1", "known_error": "In our tests on 28 metals, its plasma frequencies missed the measured ones by 13% in the median and were mostly too high, most of all in the magnets Fe and FeSn, at 1.7 and 2.6 times the measured."}, "notes": ["BoltzTraP2 interpolated the bands from 882 irreducible k-points. The sums over the Fermi surface are at 300 K, without spin–orbit coupling. The plasma frequency is Drude's, unscreened. All electrons are taken to have one mean free path λ, which isn't calculated. Correlations that make electrons heavier are left out."], "values": {"plasma_frequency_eV": 4.03, "rms_fermi_velocity_1e5_m_per_s": 7.7, "resistivity_times_mean_free_path_1e-16_ohm_m2": 23.5, "lowest_plasma_frequency_eV": 4.0, "highest_plasma_frequency_eV": 4.06, "resistivity_times_mean_free_path_along_best_axis_1e-16_ohm_m2": 23.2, "resistivity_times_mean_free_path_along_worst_axis_1e-16_ohm_m2": 23.9}, "structure": {"cell": {"a": 6.763, "b": 3.914, "c": 6.787, "beta": 109.34}, "sites": [["Y", "1a", 0, 0, 0], ["Sc", "1e", 0.5, 0.5, 0], ["Sc", "1g", 0.5, 0, 0.5], ["Hf", "1f", 0, 0.5, 0.5], ["As", "2m", 0.2523, 0, 0.7419], ["As", "2n", 0.2587, 0.5, 0.2622]], "relaxed_in": "r²SCAN", "starting_structure": "a calculated one from the Alexandria database"}, "ground_state": {"method": "r²SCAN", "program": "dft", "energy_above_hull_meV_per_atom": 21, "magnetic_order": "none"}, "notes_on_the_results": {"notes": ["The plasma frequency is 4.06 eV along b, 4.02 at 6° from [10−1] and 4.00 at 6° from [101], with a root mean square of 4.03. On their own k-mesh, these sums have 0.22 states per eV and atom at the Fermi level.", "The resistivity times λ is 23.2 × 10⁻¹⁶ Ω m² along b, 23.5 at 8° from [101] and 23.9 at 7° from [10−1], with a harmonic mean of 23.5."]}, "run_times": {"this_property": ["r²SCAN single point with band energies, 5 runs (8 atoms, 250 k-points): from 8 s (bands at 126 k-points) to 22 s (bands at 882 k-points) on 16 vCPUs (AMD EPYC), summing to 72 s.", "BoltzTraP2, band interpolation and Boltzmann transport, 3 runs (8 atoms, 5 bands): from 6 s (126 irreducible k-points) to 9 s (882 irreducible k-points) on 4 vCPUs (AMD EPYC), summing to 21 s.", "Together these used 21 vCPU-minutes."]}}